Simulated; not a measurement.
{"material": "amorphous Ge₅₀Pb₃₆Al₁₄ oxide", "family": "optical oxide films and glasses", "design": {"base": "Ge", "second": "Al", "second_percent": 14, "third": "Pb", "third_percent": 36, "fourth": null, "fourth_percent": 0}, "nominal_atomic_percent": {"Al": 5.45, "Ge": 19.46, "O": 61.09, "Pb": 14.01}, "method": "One cell of this glass, which learned potentials quenched from the melt and DFT then relaxed. One cell's values scatter about the glass's. Springs kept the hot anions from pairing. So fast a quench leaves more disorder than a real glass has, and the composition may really crystallise or unmix. VASP then calculated the cells in r²SCAN+rVV10 at one k-point, without spin. A cell counts as relaxed if no force is over 0.15 eV/Å. A learned potential proposes how the ions follow a strain or a field, and directions in which it slides are pinned. That can leave one cell's modulus a fifth too high. The moduli are Voigt's averages, an upper bound. Neighbours are counted within 1.32 times the cation's usual distance to its three nearest anions, and their means are over the cations. The mean bond length averages each kind of bond's median. The formation energy is from the elements' crystals and molecules, whose runs had their own cutoff and k-meshes, with no correction. The electrons' responses are plain r²SCAN's. The spectrum is of independent electrons on a finer mesh, with the empty bands raised by HSE06's shift. Tauc's line is fitted where α is 30,000 to 200,000 per cm, and no gap is given where it ends well below the cells' lowest transitions. The index is at 633 nm, from ε∞ in a finite field, with that spectrum's dispersion.", "check_against_measurements": {"summary": "Against measurements on dense films and bulk glasses of oxides and oxynitrides, this method's mean error, and its root-mean-square error in a change, were: density 1% low and 5% (45 cases); Young's modulus 18% low and 21% (29 cases); index 1% high and 3% (34 cases); dielectric constant κ 3% low and 37% (76 cases); Tauc gap 13% low and 23% (31 cases, and 1 with no value). Over amorphous materials of all sorts, they were 1% high and 2% for 50 bond lengths, and 1% high and 13% for 53 coordination numbers. No formation energy or thermal conductivity was compared.", "properties": {"density": {"bar": "met", "least_change_taken_as_resolved": "12%"}, "Young's modulus": {"bar": "missed, with an error in a change of 21% (23% among films), against a bar of 11% and 64% for predicting no change", "least_change_taken_as_resolved": "26%"}, "refractive index": {"bar": "missed, with an error in a change of 4.1% among films, against a bar of 3.5% and 19% for predicting no change", "least_change_taken_as_resolved": "7%"}, "dielectric constant κ": {"bar": "missed, with an error in a change of 37% (45% among films), against a bar of 15% and 90% for predicting no change", "least_change_taken_as_resolved": "57%"}, "Tauc gap": {"bar": "missed, with an error in a change of 23%, against a bar of 9% and 39% for predicting no change", "least_change_taken_as_resolved": "26%"}, "mean bond length": {"bar": "missed, with an error in a change of 2.7% among films, against a bar of 2% and 22% for predicting no change", "least_change_taken_as_resolved": "4%"}, "mean coordination number": {"bar": "missed, with an error in a change of 13% (15% among films), against a bar of 10% and 69% for predicting no change", "least_change_taken_as_resolved": "17%"}}}, "atoms_in_the_cell": {"Al": 6, "Ge": 19, "O": 61, "Pb": 14}, "density_g_per_cm3": 5.318, "youngs_modulus_gpa": 37.293, "mean_coordination": 4.462, "mean_bond_length_angstrom": 2.09, "formation_energy_ev_per_atom": -1.85, "static_dielectric_constant": 11.029, "refractive_index": 1.866, "tauc_gap_ev": 3.948, "bulk_modulus_gpa": 24.61, "shear_modulus_gpa": 14.948, "electronic_dielectric_constant": 3.342, "hse06_gap_between_levels_at_gamma_ev": 3.805, "failures": [], "structure_from_the_learned_potential": {"cubic_cell_side_angstrom": 12.001, "positions_angstrom": {"Al": [[8.043, 3.371, 2.976], [10.762, 3.109, 1.559], [5.411, 6.548, 0.016], [11.625, 3.308, 4.821], [0.074, 0.373, 11.268], [2.154, 8.457, 6.834]], "Ge": [[4.868, 7.117, 6.796], [0.241, 3.564, 10.827], [7.452, 0.565, 8.016], [6.603, 5.348, 8.987], [3.643, 11.054, 11.54], [10.151, 5.587, 3.435], [11.751, 6.11, 6.179], [8.963, 8.934, 10.163], [8.835, 1.589, 5.458], [6.247, 9.428, 11.663], [9.166, 6.844, 7.778], [10.733, 11.151, 4.914], [1.489, 10.532, 1.71], [0.326, 0.983, 3.068], [6.722, 9.277, 2.737], [1.706, 10.975, 9.089], [2.697, 1.689, 10.018], [5.117, 2.526, 2.447], [9.155, 0.185, 10.57]], "O": [[7.273, 10.917, 7.603], [0.959, 7.286, 6.456], [1.122, 1.854, 10.91], [8.224, 6.004, 9.033], [3.595, 0.802, 11.251], [5.036, 8.238, 11.726], [8.571, 4.886, 3.724], [0.719, 2.037, 4.379], [7.894, 8.184, 3.425], [9.644, 10.514, 10.511], [0.197, 11.568, 9.679], [3.479, 7.7, 7.709], [5.356, 10.915, 11.31], [3.822, 5.832, 0.18], [7.173, 9.221, 10.16], [7.603, 1.768, 6.718], [1.624, 11.777, 3.025], [0.578, 11.267, 0.454], [11.988, 1.86, 1.62], [3.923, 3.067, 1.317], [6.619, 3.616, 9.009], [0.053, 11.511, 5.963], [1.753, 9.981, 7.703], [9.054, 2.875, 1.66], [11.69, 3.456, 9.214], [1.648, 4.493, 11.247], [10.489, 1.053, 11.247], [4.581, 1.853, 3.958], [10.718, 6.052, 7.603], [3.195, 10.579, 1.151], [6.046, 8.403, 6.972], [0.331, 4.509, 5.829], [8.047, 1.916, 3.968], [6.774, 6.395, 1.085], [9.391, 7.914, 11.463], [5.878, 1.042, 1.71], [5.502, 5.641, 7.615], [11.093, 4.027, 3.202], [6.86, 10.868, 3.482], [10.349, 9.532, 4.508], [4.438, 6.683, 5.186], [3.584, 3.054, 9.484], [2.69, 10.211, 10.34], [11.131, 3.946, 0.085], [5.762, 5.87, 10.41], [5.152, 8.567, 2.868], [5.976, 1.032, 8.848], [10.903, 6.553, 4.663], [7.712, 0.491, 11.446], [10.158, 6.517, 1.979], [8.406, 6.977, 6.263], [10.235, 2.622, 5.733], [6.392, 3.725, 2.569], [2.479, 0.559, 8.659], [8.981, 0.863, 8.917], [0.883, 9.064, 2.308], [9.331, 11.928, 5.708], [9.396, 8.457, 8.533], [7.246, 9.721, 1.059], [10.847, 0.062, 3.374], [2.681, 9.278, 5.339]], "Pb": [[6.466, 6.228, 3.411], [2.192, 11.47, 5.658], [6.002, 1.968, 11.058], [11.221, 1.649, 8.006], [2.457, 4.667, 1.433], [8.093, 0.31, 1.901], [5.159, 2.818, 7.55], [8.129, 9.13, 5.695], [4.707, 11.716, 3.338], [5.465, 9.931, 8.42], [3.238, 5.533, 9.992], [8.792, 5.868, 0.097], [3.133, 7.817, 3.707], [10.464, 8.854, 2.24]]}}, "structure_relaxed_by_dft": {"cubic_cell_side_angstrom": 11.916, "positions_angstrom": {"Al": [[7.946, 3.333, 2.926], [10.668, 3.072, 1.518], [5.369, 6.494, 0.053], [11.549, 3.281, 4.776], [0.049, 0.409, 11.246], [2.165, 8.437, 6.777]], "Ge": [[4.838, 7.046, 6.743], [0.211, 3.576, 10.719], [7.355, 0.576, 7.959], [6.585, 5.28, 8.947], [3.628, 10.988, 11.471], [10.069, 5.537, 3.393], [11.708, 6.071, 6.122], [8.921, 8.871, 10.078], [8.75, 1.571, 5.405], [6.213, 9.352, 11.571], [9.127, 6.777, 7.717], [10.69, 11.077, 4.909], [1.496, 10.432, 1.718], [0.345, 0.979, 3.033], [6.733, 9.187, 2.724], [1.654, 10.914, 9.046], [2.666, 1.712, 9.956], [5.025, 2.474, 2.428], [9.07, 0.207, 10.492]], "O": [[7.19, 10.839, 7.527], [1.019, 7.247, 6.308], [1.093, 1.872, 10.849], [8.21, 5.944, 9.0], [3.566, 0.822, 11.19], [4.98, 8.178, 11.646], [8.492, 4.832, 3.685], [0.756, 2.036, 4.339], [7.92, 8.092, 3.397], [9.586, 10.454, 10.446], [0.15, 11.535, 9.634], [3.468, 7.666, 7.68], [5.336, 10.843, 11.204], [3.787, 5.784, 0.22], [7.125, 9.123, 10.064], [7.5, 1.771, 6.645], [1.637, 11.68, 3.031], [0.575, 11.171, 0.467], [11.913, 1.833, 1.563], [3.839, 3.001, 1.275], [6.589, 3.546, 8.937], [0.093, 11.503, 5.947], [1.708, 9.921, 7.655], [8.96, 2.84, 1.614], [11.603, 3.452, 9.098], [1.617, 4.5, 11.165], [10.378, 1.084, 11.218], [4.495, 1.825, 3.959], [10.721, 6.055, 7.582], [3.213, 10.499, 1.182], [6.008, 8.341, 6.89], [0.355, 4.458, 5.798], [7.962, 1.876, 3.909], [6.735, 6.371, 1.12], [9.37, 7.845, 11.375], [5.808, 0.985, 1.715], [5.478, 5.58, 7.58], [11.008, 3.972, 3.157], [6.884, 10.771, 3.49], [10.332, 9.444, 4.518], [4.356, 6.568, 5.159], [3.559, 3.077, 9.417], [2.639, 10.143, 10.296], [11.008, 3.955, 0.067], [5.758, 5.814, 10.373], [5.152, 8.493, 2.878], [5.852, 1.019, 8.77], [10.828, 6.502, 4.619], [7.601, 0.486, 11.34], [10.104, 6.456, 1.929], [8.348, 6.856, 6.204], [10.151, 2.609, 5.666], [6.294, 3.692, 2.539], [2.443, 0.574, 8.594], [8.904, 0.874, 8.834], [0.896, 8.955, 2.314], [9.269, 11.835, 5.697], [9.339, 8.413, 8.433], [7.239, 9.642, 1.041], [10.772, 0.07, 3.357], [2.73, 9.271, 5.307]], "Pb": [[6.416, 6.174, 3.428], [2.247, 11.475, 5.657], [5.934, 2.028, 10.969], [11.153, 1.607, 7.912], [2.39, 4.622, 1.438], [8.053, 0.288, 1.845], [5.063, 2.83, 7.457], [8.099, 9.064, 5.689], [4.702, 11.579, 3.357], [5.378, 9.867, 8.354], [3.205, 5.545, 9.921], [8.735, 5.802, 0.06], [3.083, 7.774, 3.674], [10.367, 8.785, 2.231]]}}, "run_times": ["melt and quench on the learned potential PET-MAD-S 1.6 (with VASP's single points, to correct its pressure), 6 runs (98 to 103 atoms): 6,517 to 15,951 s each on 4 vCPUs (AMD EPYC).", "r²SCAN+rVV10 relaxation in VASP, 6 runs (98 to 103 atoms): 1,005 to 1,783 s each on 16 vCPUs (AMD EPYC, Intel Xeon).", "r²SCAN response to a field in VASP, 3 runs (98 to 103 atoms): 1,963 to 3,987 s each on 16 vCPUs (AMD EPYC, Intel Xeon).", "r²SCAN response to a field in VASP (again, by damped steps, as the Born charges had missed their sum rule), 3 runs (98 to 103 atoms): 3,529 to 5,117 s each on 16 vCPUs (AMD EPYC).", "r²SCAN+rVV10 force constants in VASP, 3 runs (98 to 103 atoms): 1,251 to 1,649 s each on 16 vCPUs (AMD EPYC).", "r²SCAN+rVV10 elastic constants in VASP, 6 runs (98 to 103 atoms): 1,840 to 2,846 s each on 16 vCPUs (AMD EPYC, Intel Xeon).", "HSE06 levels in VASP, 4 runs (98 to 103 atoms): 379 to 516 s each on 16 vCPUs (AMD EPYC, Intel Xeon).", "r²SCAN optical spectrum in VASP, 4 runs (98 to 103 atoms): 1,086 to 1,592 s each on 16 vCPUs (AMD EPYC, Intel Xeon).", "r²SCAN response to a field in VASP, with no result: 11,146 s on 16 vCPUs (AMD EPYC)."]}